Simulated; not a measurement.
{"formula": "Ag2In2Se3S", "space_group": "C2", "property": "second-order optical susceptibility", "method": {"name": "r²SCAN perturbation theory to third order, for the electrons at low frequency with the ions held, on the structure from r²SCAN+rVV10", "program": "The DFT code, with our own scripts for the figures over directions", "known_error": "The error of these figures isn't known, since our tests against measurement counted no such run."}, "notes": ["The response has local fields but no excitons, and keeps r²SCAN's own gap, which is about 0.6 eV on its k-mesh, though a mesh can miss the band edges.", "The remaining notes are on the crystal's structure and ground state.", "r²SCAN+rVV10 puts Cu's and Ag's filled d levels too high, so such a compound's gap is typically 0.6 to 1.1 eV too narrow, and can close."], "caution": "Some of these results are doubtful; see the notes after them.", "values": {"powder_d_pm_per_V": null, "largest_d_with_pump_and_harmonic_polarised_alike_pm_per_V": null}, "structure": {"cell": {"a": 13.032, "b": 6.131, "c": 5.966, "beta": 117.44}, "sites": [["Ag", "4c", 0.1118, 0, 0.8065], ["In", "4c", 0.1266, 0.5084, 0.3721], ["Se", "2a", 0, 0.7637, 0], ["Se", "4c", 0.2403, 0.2386, 0.2365], ["S", "2b", 0, 0.292, 0.5]], "relaxed_in": "r²SCAN+rVV10", "starting_structure": "a calculated one, made by putting other elements into a structure from the Materials Project or the Crystallography Open Database and relaxing it with the learned potential PET-OMat"}, "ground_state": {"method": "r²SCAN+rVV10", "program": "dft", "energy_above_hull_meV_per_atom": 2, "magnetic_order": "none"}, "notes_on_the_results": {"notes": ["This run failed a check, so its figures are only in these notes, as calculated, and aren't given as values. In r²SCAN+rVV10 the least direct gap is only 0.60 eV, which is too small for us to rely on a response of third order.", "d = χ⁽²⁾/2 in pm/V, with x along a, y along b and z normal to both: d₁₆ = −31.9, d₁₄ = +22.0, d₂₂ = −15.8, d₂₃ = +8.18, and symmetry gives the rest.", "Kurtz and Perry's root mean square over orientations, as for a powder, is 29.3 pm/V. With the pump and its harmonic polarised alike, d reaches 51.5 pm/V, at θ = 71° from z and φ = 139° from x.", "The electrons' refractive index at low frequency is 2.773 for light polarised along b; 2.775 at θ = 16° from z and φ = 180° from x; 2.783 at θ = 74° from z and φ = 0° from x (x lies along a, and z is normal to a and b). Miller's ratio, the powder's d over the cube of the mean susceptibility of 6.71, is 0.097 pm/V. The run bounds its own numerical error at 0.02 pm/V in an entry of d."]}, "run_times": {"this_property": ["r²SCAN DFPT Raman tensors and χ⁽²⁾ with their ground state (8 atoms, 4×4×4 k-mesh, 7×7×7 k-mesh for the density and further k-points of its own for the field's response): 23 min on 16 vCPUs (AMD EPYC)."]}}